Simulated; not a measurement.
{"formula": "Ag2AuF6", "space_group": "P2_1/c", "property": "magnetic ground state among collinear orders", "method": {"name": "r²SCAN", "program": "dft", "known_error": "On oxides and halides that come out as metals without a U in our tests, it told rightly whether a magnet has a net moment or is an antiferromagnet in 25 of 44, and gave moments to 32 of 38 that have no magnetic order. Its competing phases and elements may have used any of our builds. Put on one zero, their energies agreed within 0.13 meV per atom in nine of ten, but about one magnetic run in fifty ended in another state."}, "notes": ["The moments are spins alone, and a site's is that within a sphere whose radius is about 0.4 of its atom's shortest bond.", "A label such as F3 counts that element's sites, in the structure's order.", "The values with spin–orbit coupling rest on a further run, with no atom moved and the spins started along c. All the others leave it out.", "Without a U, r²SCAN can turn an insulating oxide or halide with moments into a metal.", "r²SCAN can give a metal moments that are too large, or that the real one lacks, and can choose the wrong order."], "caution": "Some of these results are doubtful; see the notes after them.", "structure": {"cell": {"a": 6.585, "b": 6.96, "c": 6.498, "beta": 114.92}, "sites": [["Ag", "4e", 0.3605, 0.0683, 0.6674], ["Au", "2a", 0, 0, 0], ["F", "4e", 0.0001, 0.2212, 0.4792], ["F", "4e", 0.2704, 0.5222, 0.4498], ["F", "4e", 0.42, 0.1545, 0.3769]], "relaxed_in": "r²SCAN", "starting_structure": "a calculated one from the Alexandria database"}, "values": {"magnetic_order": "ferromagnetic", "kind_of_order_is_decided_in_this_method": false, "net_moment_μB_per_formula_unit": 1.0, "magnetisation_T": 0.086, "site_moments_μB": {"Ag": 0.31, "F3": 0.15}, "spin_polarisation_at_fermi_level_percent": -100, "whole_band_gap_of_the_insulating_spin_eV": 1.5, "with_spin_orbit": {"sizes_of_spin_moments_μB": {"Ag": 0.3}, "net_spin_moment_μB_per_formula_unit": 0.97}, "without_it_on_the_same_k_points": {"sizes_of_spin_moments_μB": {"Ag": 0.31}, "net_spin_moment_μB_per_formula_unit": 1.0}, "list_of_orders": [{"order": "parallel spins", "energy_meV_per_magnetic_atom": 0}, {"order": "spins opposed in none of the Ag–Ag pairs at 3.52 Å, none at 3.87 Å, none at 4.12 Å and all at 4.41 Å", "energy_meV_per_magnetic_atom": 1.0}, {"order": "spins opposed in none of the Ag–Ag pairs at 3.52 Å, half at 3.87 Å, half at 4.12 Å and all at 4.41 Å", "energy_meV_per_magnetic_atom": 7.4}, {"order": "spins opposed in none of the Ag–Ag pairs at 3.52 Å, all at 3.87 Å, all at 4.12 Å and none at 4.41 Å", "energy_meV_per_magnetic_atom": 13.0}, {"order": "spins opposed in all of the Ag–Ag pairs at 3.52 Å, all at 3.87 Å, none at 4.12 Å and none at 4.41 Å", "energy_meV_per_magnetic_atom": 36}]}, "ground_state": {"method": "r²SCAN", "program": "dft", "energy_above_hull_meV_per_atom": 62}, "notes_on_the_results": {"notes": ["By their coarse meshes of k-points, the list's energies can be several meV off.", "The polarisation is averaged over about 0.1 eV, and is negative since it favours the minority spin.", "The magnetic order is undecided, since the lowest states are too close to rank with confidence. One of them has opposed spins and no net moment, and the values are for another.", "This is the lowest state found from 11 collinear starts. The list's distances and energies, per Ag, are from rougher runs with fewer k-points, on the structure relaxed from parallel spins. With the full k-points, and relaxed only where that promised a gain, the best other state lies 1.0 meV per Ag higher. The list leaves out further states, from +38 up.", "It is a half-metal, with its gap in the majority spin."]}}